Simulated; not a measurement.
{"formula": "TlMoF4", "space_group": "C2/c", "property": "magnetic ground state among collinear orders", "method": {"name": "r²SCAN+U (U = 2.7 eV on Mo)", "program": "dft", "known_error": "On oxides and halides with a U in our tests, it told rightly whether a magnet has a net moment or is an antiferromagnet in 158 of 184, missed measured ordered moments by 0.3 μB on average, and gave an order to 10 of 11 that really have none. Its competing phases and elements may have used any of our builds. Put on one zero, their energies agreed within 0.13 meV per atom in nine of ten, but about one magnetic run in fifty ended in another state."}, "notes": ["The moments are spins alone, and a site's is that within a sphere whose radius is about 0.4 of its atom's shortest bond. That holds only a third to three quarters of a 4d or 5d ion's spin.", "A label such as F1 counts that element's sites, in the structure's order.", "The values with spin–orbit coupling rest on a further run, with no atom moved and the spins started along c. All the others leave it out.", "The gap in r²SCAN+U may be too narrow, but a U on Mo or W can also open a gap in a crystal that is really a metal."], "caution": "Some of these results are doubtful; see the notes after them.", "values": {"magnetic_order": "antiferromagnetic", "kind_of_order_is_decided_in_this_method": true, "net_moment_μB_per_formula_unit": 0.0, "site_moments_μB": {"Mo": [1.71, -1.71], "F1": [0.04, -0.04]}, "with_spin_orbit": {"sizes_of_spin_moments_μB": {"Mo": 1.71}}, "without_it_on_the_same_k_points": {"sizes_of_spin_moments_μB": {"Mo": 1.71}}, "list_of_orders": [{"order": "spins opposed in all of the Mo–Mo pairs at 3.88 Å, none at 6.61 Å and all at 7.38 Å", "energy_meV_per_magnetic_atom": -3.2}, {"order": "the ground state's order (spins opposed in all of the Mo–Mo pairs at 3.88 Å, all at 6.61 Å and none at 7.38 Å)", "energy_meV_per_magnetic_atom": -3.2}, {"order": "spins opposed in half of the Mo–Mo pairs at 3.88 Å, all at 6.61 Å and half at 7.38 Å", "energy_meV_per_magnetic_atom": -1.5}, {"order": "spins opposed in half of the Mo–Mo pairs at 3.88 Å, none at 6.61 Å and half at 7.38 Å", "energy_meV_per_magnetic_atom": -1.5}, {"order": "parallel spins", "energy_meV_per_magnetic_atom": 0}]}, "structure": {"cell": {"a": 13.751, "b": 5.278, "c": 5.716, "beta": 107.74}, "sites": [["Tl", "4e", 0, 0.2276, 0.25], ["Mo", "4c", 0.25, 0.25, 0], ["F", "8f", 0.1054, 0.3821, 0.9422], ["F", "8f", 0.2053, 0.0658, 0.6614]], "relaxed_in": "r²SCAN+U (U = 2.7 eV on Mo)", "starting_structure": "a calculated one, made by putting other elements into a structure from the Materials Project or the Crystallography Open Database and relaxing it with the learned potential PET-OMat"}, "ground_state": {"method": "r²SCAN+U", "program": "dft", "energy_above_hull_meV_per_atom": 0}, "notes_on_the_results": {"notes": ["By their coarse meshes of k-points, the list's energies can be several meV off.", "Spins are opposed in all of the Mo–Mo pairs at 3.89 Å and in none at 5.28 Å. The spins form alternating (001) layers, 2.7 Å apart.", "This is the lowest state found from ten collinear starts. The list's distances and energies, per Mo, are from rougher runs with fewer k-points, on the structure relaxed from parallel spins. With the two compared states relaxed and with the full k-points, this state lies 4.2 meV per Mo below parallel spins. The list leaves out further states, from −1.5 up."]}}